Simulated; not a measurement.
{"formula": "BaAu2VSe4", "space_group": "I222", "property": "magnetic ground state among collinear orders", "method": {"name": "r²SCAN+rVV10", "program": "dft", "known_error": "On metals of V to Ni other than oxides and halides in our tests, it told rightly whether a magnet has a net moment or is an antiferromagnet in 82 of 96, made strong magnets' net moments 14% too large on average, and gave moments to 13 of 22 that have no magnetic order. Its competing phases and elements may have used any of our builds. Put on one zero, their energies agreed within 0.13 meV per atom in nine of ten, but about one magnetic run in fifty ended in another state."}, "notes": ["The moments are spins alone, and a site's is that within a sphere whose radius is about 0.4 of its atom's shortest bond.", "The values with spin–orbit coupling rest on a further run, with no atom moved and the spins started along c. All the others leave it out.", "Plain r²SCAN's moments in the antiferromagnetic metals that we tested were about right where the measured ones are large, but 1 to 2 μB too high where those are about 2 μB or less. Plain r²SCAN also gives moments, small or large, to many metals that have no magnetic order."], "caution": "Some of these results are doubtful; see the notes after them.", "structure": {"cell": {"a": 6.542, "b": 7.869, "c": 8.358}, "sites": [["Ba", "2a", 0, 0, 0], ["Au", "4j", 0, 0.5, 0.1686], ["V", "2c", 0, 0, 0.5], ["Se", "8k", 0.1929, 0.18, 0.3316]], "relaxed_in": "r²SCAN+rVV10", "starting_structure": "a calculated one from the Open Quantum Materials Database"}, "values": {"magnetic_order": "antiferromagnetic", "kind_of_order_is_decided_in_this_method": false, "net_moment_μB_per_formula_unit": 0.0, "site_moments_μB": {"V": [1.08, -1.08], "Se": [0.04, -0.04]}, "with_spin_orbit": {"sizes_of_spin_moments_μB": {"V": 1.09}}, "without_it_on_the_same_k_points": {"sizes_of_spin_moments_μB": {"V": 1.08}}, "list_of_orders": [{"order": "the ground state's order (spins opposed in all of the V–V pairs at 6.54 Å and half at 6.61 Å)", "energy_meV_per_magnetic_atom": -2.5}, {"order": "parallel spins", "energy_meV_per_magnetic_atom": 0}, {"order": "spins opposed in none of the V–V pairs at 6.54 Å and half at 6.61 Å", "energy_meV_per_magnetic_atom": 7.6}, {"order": "spins opposed in none of the V–V pairs at 6.54 Å and all at 6.61 Å", "energy_meV_per_magnetic_atom": 9.2}]}, "ground_state": {"method": "r²SCAN+rVV10", "program": "dft", "energy_above_hull_meV_per_atom": 84}, "notes_on_the_results": {"notes": ["By their coarse meshes of k-points, the list's energies can be several meV off.", "The magnetic order is undecided, since the lowest states are too close to rank with confidence. One of them has a net moment of 1.0 μB per formula unit, and the values are for another. Spins are opposed in all of the V–V pairs at 6.54 Å and in half at 6.61 Å. The spins form alternating (110) layers, 5.0 Å apart. With its spins parallel, the net moment is 1.02 μB per formula unit, which counts the spin outside the spheres too.", "This is the lowest state found from five collinear starts. The list's distances and energies, per V, are from rougher runs with fewer k-points, on the structure relaxed from parallel spins. With the full k-points, and relaxed only where that promised a gain, this state lies 2.3 meV per V below parallel spins. Relaxing this order promised next to no gain, so its structure is the one to which the parallel start relaxed. The list leaves out the state without moments, which lies at +438.", "The ground state's bands, in r²SCAN+rVV10, touch or overlap only slightly, and that functional can close a real gap."]}}